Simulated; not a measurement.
{"formula": "Y8GaGe5", "space_group": "I-4", "property": "plasma frequency and Fermi velocity", "method": {"name": "r²SCAN", "program": "The DFT code and BoltzTraP2 26.3.1", "known_error": "In our tests on 28 metals, its plasma frequencies missed the measured ones by 13% in the median and were mostly too high, most of all in the magnets Fe and FeSn, at 1.7 and 2.6 times the measured."}, "notes": ["BoltzTraP2 interpolated the bands from 105 irreducible k-points. The sums over the Fermi surface are at 300 K, without spin–orbit coupling. The plasma frequency is Drude's, unscreened. All electrons are taken to have one mean free path λ, which isn't calculated. Correlations that make electrons heavier are left out."], "structure": {"cell": {"a": 8.858, "c": 8.861}, "sites": [["Y", "8g", 0.0652, 0.3172, 0.9407], ["Y", "8g", 0.0661, 0.1858, 0.3105], ["Ga", "2a", 0, 0, 0], ["Ge", "2c", 0, 0.5, 0.25], ["Ge", "8g", 0.1259, 0.2497, 0.6257]], "relaxed_in": "r²SCAN", "starting_structure": "a calculated one from the Alexandria database"}, "values": {"plasma_frequency_eV": 1.86, "rms_fermi_velocity_1e5_m_per_s": 2.3, "resistivity_times_mean_free_path_1e-16_ohm_m2": 43.6, "lowest_plasma_frequency_eV": 1.65, "highest_plasma_frequency_eV": 1.96, "resistivity_times_mean_free_path_along_best_axis_1e-16_ohm_m2": 41.0, "resistivity_times_mean_free_path_along_worst_axis_1e-16_ohm_m2": 50.2}, "ground_state": {"method": "r²SCAN", "program": "dft", "energy_above_hull_meV_per_atom": 34, "magnetic_order": "none"}, "notes_on_the_results": {"notes": ["The plasma frequency is 1.96 eV in the ab plane and 1.65 along c, with a root mean square of 1.86. On their own k-mesh, these sums have 0.62 states per eV and atom at the Fermi level.", "The resistivity times λ is 41.0 × 10⁻¹⁶ Ω m² in the ab plane and 50.2 along c, with a harmonic mean of 43.6."]}, "run_times": {"this_property": ["r²SCAN single point with band energies, 3 runs (14 atoms, 5×5×5 k-mesh): from 9 s (bands at 36 k-points) to 37 s (bands at 320 k-points) on 16 vCPUs (AMD EPYC), summing to 72 s.", "BoltzTraP2, band interpolation and Boltzmann transport, 2 runs (14 atoms): 2 s (3 bands, 36 irreducible k-points) and 2 s (4 bands, 105 irreducible k-points) on 4 vCPUs (AMD EPYC).", "Together these used 19 vCPU-minutes."]}}